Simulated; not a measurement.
{"formula": "RbTlH2Cl4", "space_group": "I422", "property": "refractive index and optical absorption", "method": {"name": "r²SCAN+rVV10 by independent particles, moved to HSE06's gap, without excitons, local fields, phonons or spin–orbit coupling", "program": "dft", "known_error": "In our tests on 54 crystals with direct gaps over 1.2 eV, it missed the refractive index measured below the gap by 3% on average, while Abbe numbers were about a quarter too high, and absorption near the edge was often only half the measured."}, "notes": ["If p, d or f levels of Tl form a band edge, spin–orbit coupling mixes them, which can shrink the spread between polarisations.", "The onsets share the error of HSE06's gap. In our tests on ten halides of Tl or Pb, HSE06 without spin–orbit coupling missed the measured gap by 0.3 eV on average, either way.", "In our tests on five halides of Tl or Pb, HSE06's gap with the coupling was 0.4 to 1.0 eV narrower than the measured one.", "Coordinates of k are in the reciprocal axes of the conventional cell.", "The remaining notes are on the crystal's structure and ground state.", "Without spin–orbit coupling, the gap in r²SCAN+rVV10 of a halide of Tl or Pb is typically about 10% too narrow.", "With spin–orbit coupling a gap in r²SCAN+rVV10 is usually too narrow, so it needn't be nearer the real one than the gap without."], "caution": "Some of these results are doubtful; see the notes after them.", "values": {"refractive_index_at_long_wavelengths": 1.79, "electronic_permittivity": 3.21, "refractive_index_at_589_nm": 1.83, "refractive_index_at_589_nm_by_polarisation": {"across c": 1.86, "along c": 1.77}, "birefringence_at_long_wavelengths": 0.088, "birefringence_at_589_nm": 0.092, "abbe_number": 30, "onset_of_direct_absorption_at_1_per_μm_eV": 5.29, "onset_above_band_gap_eV": 0.19, "onset_of_direct_absorption_at_10_per_μm_eV": 5.59, "direct_absorption_at_589_nm_per_μm": 0, "efficiency_of_an_ideal_solar_cell_0.5_μm_thick_by_direct_absorption_percent": 0.0}, "structure": {"cell": {"a": 7.017, "c": 7.941}, "sites": [["Rb", "2a", 0, 0, 0], ["Tl", "2b", 0, 0, 0.5], ["H", "4d", 0, 0.5, 0.25], ["Cl", "8j", 0.1567, 0.6567, 0.25]], "relaxed_in": "r²SCAN+rVV10", "starting_structure": "a guess, made by putting other elements into another crystal's structure, and relaxing or resizing it with learned potentials"}, "ground_state": {"method": "r²SCAN+rVV10", "program": "dft", "energy_above_hull_meV_per_atom": 1, "magnetic_order": "none"}, "notes_on_the_results": {"notes": ["Every transition is moved up by 0.52 eV, which makes the least direct gap 5.26 eV, as in HSE06. The band gap in HSE06 is 5.10 eV, and without phonons nothing is absorbed between the two.", "The transition across r²SCAN+rVV10's least direct gap, at the zone-boundary point k = (0, 0, 1), is allowed: its Kane energy 2|p|²/m is 3.14 eV, as a mean over polarisations (0.00 across c and 9.4 along c).", "Some polarisation reaches 1 per μm at 5.26 eV, and at 5.55 eV all of them do, a spread of 0.29 eV. By axis, it is first reached at 5.55 eV across c and 5.26 eV along c.", "Up to 12 eV, the mean ε₂, smoothed by 0.1 eV, has peaks of 4.3 at 6.1 eV, 3.9 at 6.8 eV, 7.1 at 8.9 eV and 3.3 at 9.9 eV.", "Spin–orbit coupling, which is left out, narrows the least direct gap by 0.60 eV, and may move the onsets by as much."]}, "run_times": {"this_property": ["HSE06 single point with band energies (8 atoms, 3×3×3 k-mesh, bands at 4 k-points): 9 s on 16 vCPUs (AMD EPYC).", "r²SCAN+rVV10 single point with independent-particle optics (8 atoms, 5×5×5 k-mesh, 63 bands, k·p interpolation between the k-points): 26 s on 4 vCPUs (AMD EPYC).", "r²SCAN+rVV10 single point with independent-particle optics (8 atoms, 5×5×5 k-mesh, 1 k-point for the optics, 21 empty bands): 8 s on 4 vCPUs (AMD EPYC).", "Together these used 4.7 vCPU-minutes."]}}